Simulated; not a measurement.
{"formula": "LaOs2", "space_group": "Fd-3m", "property": "Bader charges", "method": {"name": "r²SCAN, with Bader's analysis of the density", "program": "our DFT code", "known_error": "In our tests on over 100 crystals, our DFT code's and VASP's mean charges of an element differed by 0.01 e in the median, and by about 0.3 e at most, in perchlorates, where our DFT code's match a calculation with all the electrons."}, "notes": ["A Bader charge is not an oxidation state: in a salt it's usually smaller, and in an alloy it also counts how the atoms share the space.", "Our own script averages the atoms' charges, and gives any maximum of the density on a bond between two like atoms of a non-metal or metalloid to those atoms.", "Electrons between the atoms, as in an electride, count as an atom's unless the density has a maximum there.", "The values leave out spin–orbit coupling.", "The remaining notes are on the crystal's structure and ground state.", "A real form can lie above another if it is made at high pressure or temperature. DFT can also misrank two forms, as r²SCAN puts rutile above anatase, and hcp Co above bcc."], "caution": "The crystal's structure or ground state is in some doubt; see the notes after the results.", "structure": {"origin_choice": 2, "cell": {"a": 7.723}, "sites": [["La", "8a", 0.125, 0.125, 0.125], ["Os", "16d", 0.5, 0.5, 0.5]], "relaxed_in": "r²SCAN", "starting_structure": "a measured one from the Crystallography Open Database"}, "values": {"mean_charges_e": {"La": 1.41, "Os": -0.7}, "mean_basin_volumes_Å3": {"La": 18.5, "Os": 19.5}}, "ground_state": {"method": "r²SCAN", "program": "our DFT code", "energy_above_hull_meV_per_atom": 87, "magnetic_order": "none"}, "notes_on_the_results": {"notes": ["The remaining notes are on the crystal's structure and ground state.", "Another structure of this formula, one from the Materials Project in space group P6_3/mmc, lies 32 meV per atom below the crystal."]}, "run_times": {"this_property": ["Our DFT code, r²SCAN single point with Bader charges (6 atoms, 9×9×9 k-mesh): 9 s on 4 vCPUs (AMD EPYC)."]}}